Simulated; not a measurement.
{"formula": "Sr4Bi2O", "space_group": "I4/mmm", "property": "phonon spectrum", "method": {"name": "harmonic phonons by finite displacements in r²SCAN+rVV10", "program": "Our DFT code for the forces and phonopy 4.13 for the interpolation, with our own scripts for the force constants and sums", "known_error": "In our tests of r²SCAN, 11 of 136 crystals with a measured structure had an imaginary mode, and in 7 crystals whose lowest mode was at 20i to 73i cm⁻¹, VASP's lay within 9 cm⁻¹ of it."}, "notes": ["The force constants are from frozen waves at 10 distinct wavevectors, on a superlattice that is at least 14 Å across.", "The LO–TO splitting is from Born charges and ε∞ found by perturbation theory in our DFT code with r²SCAN.", "The optical frequencies at Γ are without the shift of the longitudinal modes.", "The zone's boundary is listed only where a wave doubles the cell.", "The dispersion's lines are in the reciprocal axes of the conventional cell, and run from Γ up to the wave that doubles the primitive cell. A point with * is interpolated, which is least sure for the lowest branches, and can make a real mode imaginary. At ζ = 0 the longitudinal modes have their shift for that direction. A mode with * that lies below the lowest calculated one may be the interpolation's own error.", "A negative frequency is an imaginary one.", "Wavevectors q are in the reciprocal axes of the conventional cell.", "The vibrations are calculated without spin–orbit coupling, which can shift them with such heavy atoms.", "The remaining notes are on the crystal's structure and ground state.", "Without spin–orbit coupling, the gap in r²SCAN+rVV10 of a compound of Pb, Bi or Po can be far wider than the real one, as it is in PbTe and Bi₂Te₃.", "With spin–orbit coupling a gap in r²SCAN+rVV10 is usually too narrow, so it needn't be nearer the real one than the gap without."], "caution": "Some of these results are doubtful; see the notes after them.", "values": {"has_imaginary_modes": true, "most_imaginary_frequency_cm-1": -42, "most_imaginary_at": "q = (1/2, 0, 1/2)", "highest_frequency_cm-1": 387, "optical_frequencies_at_gamma_cm-1": [-33, 56, 56, 86, 86, 86, 91, 91, 95, 97, 97, 108, 110, 158, 158, 217, 290, 290], "highest_longitudinal_frequency_at_gamma_cm-1": 328, "frequencies_at_zone_boundary_cm-1": {"q = (1/2, 0, 1/2)": [-42, 59, 59, 65, 65, 73, 76, 78, 80, 85, 102, 104, 106, 122, 135, 135, 142, 175, 178, 296, 387], "q = (0, 0, 1)": [28, 28, 47, 50, 50, 64, 87, 90, 90, 90, 90, 94, 94, 95, 100, 132, 159, 159, 240, 290, 290], "q = (1/2, 1/2, 0)": [45, 61, 62, 65, 68, 68, 68, 68, 75, 80, 90, 100, 100, 106, 123, 126, 169, 171, 215, 374, 375]}, "dispersion_cm-1": {"(ζ, 0, 0)": {"ζ = 0": [-33, 0, 0, 0, 56, 56, 86, 86, 90, 91, 95, 97, 97, 108, 109, 110, 158, 163, 217, 290, 328], "ζ = 1/4*": [-46, 33, 37, 56, 61, 75, 80, 81, 84, 88, 93, 103, 105, 110, 119, 125, 150, 170, 198, 293, 359], "ζ = 1/3*": [-47, 44, 47, 63, 67, 75, 76, 78, 86, 88, 90, 104, 111, 111, 128, 130, 144, 174, 188, 294, 373], "ζ = 1/2": [-42, 59, 62, 65, 66, 67, 75, 78, 85, 88, 91, 102, 113, 122, 135, 135, 142, 175, 178, 296, 387], "ζ = 3/4*": [-25, 44, 51, 57, 61, 69, 75, 86, 87, 92, 92, 97, 104, 105, 125, 130, 151, 167, 203, 293, 350], "ζ = 1": [28, 28, 47, 50, 50, 64, 87, 90, 90, 90, 90, 94, 94, 95, 100, 132, 159, 159, 240, 290, 290]}, "(ζ, ζ, 0)": {"ζ = 0": [-33, 0, 0, 0, 56, 56, 86, 86, 90, 91, 95, 97, 97, 108, 109, 110, 158, 163, 217, 290, 328], "ζ = 1/8*": [-42, 23, 26, 42, 59, 69, 83, 86, 87, 92, 92, 95, 107, 107, 110, 121, 152, 169, 207, 303, 336], "ζ = 1/6*": [-43, 30, 33, 54, 60, 73, 81, 84, 86, 92, 92, 93, 106, 111, 111, 128, 148, 173, 200, 313, 342], "ζ = 1/4": [-35, 44, 46, 64, 69, 76, 78, 80, 85, 87, 90, 91, 105, 116, 117, 135, 146, 185, 186, 334, 354], "ζ = 3/8*": [29, 57, 61, 67, 69, 69, 72, 76, 77, 83, 91, 94, 103, 114, 123, 124, 163, 172, 205, 363, 369], "ζ = 1/2": [45, 61, 62, 65, 68, 68, 68, 68, 75, 80, 90, 100, 100, 106, 123, 126, 169, 171, 215, 374, 375]}, "(0, 0, ζ)": {"ζ = 0": [0, 0, 0, 56, 56, 73, 86, 86, 86, 91, 91, 95, 97, 97, 110, 131, 158, 158, 243, 290, 290], "ζ = 1/4*": [10, 10, 17, 55, 55, 70, 86, 86, 88, 91, 91, 95, 97, 97, 108, 131, 159, 159, 242, 290, 290], "ζ = 1/2": [18, 18, 32, 54, 54, 66, 87, 87, 90, 91, 91, 95, 96, 96, 104, 131, 159, 159, 241, 290, 290], "ζ = 3/4*": [25, 25, 43, 51, 51, 64, 88, 88, 90, 91, 91, 94, 94, 95, 101, 132, 159, 159, 241, 290, 290], "ζ = 1": [28, 28, 47, 50, 50, 64, 87, 90, 90, 90, 90, 94, 94, 95, 100, 132, 159, 159, 240, 290, 290]}}, "density_of_states": {"bin_width_cm-1": 20, "percent_of_modes": [1, 3, 8, 21, 20, 12, 8, 4, 5, 3, 1, 0, 0, 0, 1, 1, 1, 2, 3, 1], "percent_imaginary": 3.4}, "mean_frequency_cm-1": null, "zero_point_energy_meV_per_atom": null, "vibrational_entropy_J_per_K_mol_atoms": null, "isochoric_heat_capacity_J_per_K_mol_atoms": null}, "structure": {"cell": {"a": 5, "c": 17.445}, "sites": [["Sr", "4c", 0, 0.5, 0], ["Sr", "4e", 0, 0, 0.1668], ["Bi", "4e", 0, 0, 0.361], ["O", "2a", 0, 0, 0]], "relaxed_in": "r²SCAN+rVV10", "starting_structure": "a calculated one from the Open Quantum Materials Database"}, "ground_state": {"method": "r²SCAN+rVV10", "program": "our DFT code", "energy_above_hull_meV_per_atom": 0, "magnetic_order": "none"}, "notes_on_the_results": {"notes": ["There are imaginary modes at 6 of the 10 wavevectors that were calculated. The lowest calculated mode is 42i cm⁻¹ at q = (1/2, 0, 1/2). It has 43% of its kinetic energy on Sr, 33% on O and 24% on Bi. O moves furthest. So the crystal would distort at 0 K, unless zero-point motion prevents it. Heat can make such a structure stable, which harmonic phonons can't show.", "The sums over the modes don't count as values, since they need every mode to be real. With every imaginary mode, which is 3.4% of all, taken as a real one of the same size, the sums over the zone give a mean frequency of 120 cm⁻¹, a zero-point energy of 22.3 meV per atom, and at 298 K an entropy of 44.0 and a heat capacity of 24.0 J/(K·mol of atoms). The lowest gap in the spectrum runs from 243 to 290 cm⁻¹."]}, "run_times": {"this_property": ["Our DFT code, r²SCAN+rVV10 single point (7 atoms, 256 k-points): 14 s on 4 vCPUs (AMD EPYC).", "Our DFT code, r²SCAN+rVV10 single point, 48 runs: from 13 s (7 atoms, 256 k-points) to 68 s (28 atoms, 64 k-points) on 16 vCPUs (AMD EPYC), summing to 31 min.", "Our DFT code, r²SCAN DFPT permittivity and Born charges with their ground state (7 atoms, 100 k-points, further k-points of its own for the field's response): 26 s on 16 vCPUs (AMD EPYC).", "phonopy, phonon spectrum and thermal properties from given force constants (7 atoms): 2 s on 4 vCPUs (AMD EPYC).", "phonopy, phonon density of states from given force constants (7 atoms): 3 s on 4 vCPUs (AMD EPYC).", "phonopy, phonon dispersion from given force constants (7 atoms): 2 s on 4 vCPUs (AMD EPYC).", "Together these used 8.4 vCPU-hours."]}}